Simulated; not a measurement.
{"formula": "LiPbInBr4", "space_group": "P2_1/m", "property": "Bader charges", "method": {"name": "r²SCAN+rVV10, with Bader's analysis of the density", "program": "our DFT code", "known_error": "In our tests on over 100 crystals, our DFT code's and VASP's mean charges of an element differed by 0.01 e in the median, and by about 0.3 e at most, in perchlorates, where our DFT code's match a calculation with all the electrons."}, "notes": ["A Bader charge is not an oxidation state: in a salt it's usually smaller, and in an alloy it also counts how the atoms share the space.", "Our own script averages the atoms' charges, and gives any maximum of the density on a bond between two like atoms of a non-metal or metalloid to those atoms.", "The values leave out spin–orbit coupling.", "The remaining notes are on the crystal's structure and ground state.", "Without spin–orbit coupling, the gap in r²SCAN+rVV10 of a halide of Tl or Pb is typically about 10% too narrow.", "With spin–orbit coupling a gap in r²SCAN+rVV10 is usually too narrow, so it needn't be nearer the real one than the gap without."], "structure": {"cell": {"a": 7.019, "b": 7.213, "c": 8.81, "beta": 108.86}, "sites": [["Li", "2e", 0.224, 0.25, 0.3049], ["Pb", "2e", 0.7736, 0.25, 0.4424], ["In", "2e", 0.7447, 0.25, 0.9392], ["Br", "2e", 0.4289, 0.25, 0.126], ["Br", "2e", 0.4365, 0.25, 0.59], ["Br", "4f", 0.0185, 0.0066, 0.7319]], "relaxed_in": "r²SCAN+rVV10", "starting_structure": "a calculated one from the Alexandria database"}, "values": {"mean_charges_e": {"Li": 0.89, "Pb": 1.21, "In": 0.77, "Br": -0.72}, "mean_basin_volumes_Å3": {"Li": 3.6, "Pb": 25.1, "In": 31.1, "Br": 37.8}}, "ground_state": {"method": "r²SCAN+rVV10", "program": "our DFT code", "energy_above_hull_meV_per_atom": 52, "magnetic_order": "none"}, "run_times": {"this_property": ["Our DFT code, r²SCAN+rVV10 single point with Bader charges (14 atoms, 96 k-points): 14 s on 16 vCPUs (Intel Xeon)."]}}